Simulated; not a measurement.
{"formula": "Ti3Co2In3", "space_group": "P-62m", "property": "magnetic ground state among collinear orders", "method": {"name": "r²SCAN", "program": "dft", "known_error": "On metals of V to Ni other than oxides and halides in our tests, it told rightly whether a magnet has a net moment or is an antiferromagnet in 82 of 96, made strong magnets' net moments 14% too large on average, and gave moments to 13 of 22 that have no magnetic order. Its competing phases and elements may have used any of our builds. Put on one zero, their energies agreed within 0.13 meV per atom in nine of ten, but about one magnetic run in fifty ended in another state."}, "notes": ["The moments are spins alone, and a site's is that within a sphere whose radius is about 0.4 of its atom's shortest bond.", "r²SCAN puts the magnetic metals Cr, Fe and Co too low in energy beside many of their compounds, so one that has been made can seem unstable, most of all where that element is among its competing phases.", "Plain r²SCAN's moments in the antiferromagnetic metals that we tested were about right where the measured ones are large, but 1 to 2 μB too high where those are about 2 μB or less. Plain r²SCAN also gives moments, small or large, to many metals that have no magnetic order."], "caution": "Some of these results are doubtful; see the notes after them.", "values": {"magnetic_order": "antiferromagnetic", "kind_of_order_is_decided_in_this_method": true, "net_moment_μB_per_formula_unit": 0.0, "site_moments_μB": {"Co": [1.27, -1.27]}, "list_of_orders": [{"order": "the ground state's order (spins opposed in none of the Co–Co pairs at 3.07 Å and all at 4.08 Å)", "energy_meV_per_magnetic_atom": -69}, {"order": "spins opposed in all of the Co–Ti pairs at 2.61 Å, none of the Co–Co pairs at 3.07 Å and 2/3 at 4.08 Å (0.4 μB on only 1/3 of the Ti)", "energy_meV_per_magnetic_atom": -41}, {"order": "Co opposed to Ti (spins opposed in all of the Co–Ti pairs at 2.61 Å, none of the Co–Co pairs at 3.07 Å and none at 4.08 Å) (0.3 μB on Ti and 0.9 μB on Co)", "energy_meV_per_magnetic_atom": 0}]}, "structure": {"cell": {"a": 7.08, "c": 3.069}, "sites": [["Ti", "3f", 0.422, 0, 0], ["Co", "2d", "1/3", "2/3", 0.5], ["In", "3g", 0.7603, 0, 0.5]], "relaxed_in": "r²SCAN", "starting_structure": "a calculated one, made by putting other elements into a structure from the Materials Project or the Crystallography Open Database and relaxing it with the learned potential PET-OMat"}, "ground_state": {"method": "r²SCAN", "program": "dft", "energy_above_hull_meV_per_atom": 44}, "notes_on_the_results": {"notes": ["By their coarse meshes of k-points, the list's energies can be several meV off.", "Spins are parallel out to 3.07 Å, and opposed in all of the Co–Co pairs at 4.09 Å and in all at 5.11 Å. The spins form alternating (100) layers, 2.0 to 4.1 Å apart.", "This is the lowest state found from 11 collinear starts. The list's distances and energies, per Co, are from rougher runs with fewer k-points, on the structure relaxed from parallel spins. With the two compared states relaxed and with the full k-points, this state lies 71 meV per Co below the state that parallel spins led to. Some spins of a parallel start turned over by themselves, so there is no relaxed parallel state to compare with. The list leaves out further states, from +40 up."]}}